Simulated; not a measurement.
{"formula": "Pd2CrTe6", "space_group": "C2/m", "property": "one free layer's structure and bands, and the energy to peel it off the crystal", "method": {"name": "r²SCAN+rVV10", "program": "dft", "known_error": "Layers with moments or a Hubbard U are all but untested against measurement, and in our tests of r²SCAN+rVV10 on others its exfoliation energies lay within the wide scatter of measurements for three crystals and 35% under the one measurement for a fourth, and of gapless layers only graphene has been compared, whose work function it put 0.3 eV too low."}, "notes": ["Energies are for each Å² that the layer has in the crystal.", "The layer's values leave out spin–orbit coupling.", "The free layer keeps the order of spins that it has within the crystal, and no other was tried.", "r²SCAN can give a metal moments that the real one lacks, so the layer's may be false, and so may the bands that it has with them.", "The shortest contact between the crystal's layers is Te–Te.", "The layer was relaxed with about 14 Å of vacuum between its images, keeping its symmetry, and wasn't tested for distortions or unstable vibrations. Its cell is converged to about 0.3% by its stress, with any steps made between relaxations in fixed cells.", "The space group and the ground state are the bulk crystal's, as are the sizes of the errors in the later notes, though their warnings about the method hold for the layer too.", "The remaining notes are on the crystal's structure and ground state.", "r²SCAN+rVV10 can give a metal moments that are too large, or that the real one lacks, and can choose the wrong order."], "caution": "Some of these results are doubtful; see the notes after them.", "structure": {"free_layer": {"layer_group_in_its_standard_setting": "c2/m11", "cell": {"a": 3.854, "b": 10.027, "gamma": 101.08}, "columns": ["element", "x", "y", "height_Å", "moment_within_its_sphere_μB"], "atoms": [["Pd", 0.6645, 0.3289, -0.02, 0.01], ["Pd", 0.3355, 0.6711, 0.02, 0.01], ["Cr", 0.0, 0.0, 0.0, 3.01], ["Te", 0.4457, 0.8914, -1.598, -0.12], ["Te", 0.1115, 0.223, -1.568, -0.06], ["Te", 0.7794, 0.5588, -1.451, 0.03], ["Te", 0.2206, 0.4412, 1.451, 0.03], ["Te", 0.8885, 0.777, 1.568, -0.06], ["Te", 0.5543, 0.1086, 1.598, -0.12]], "relaxed_in": "r²SCAN+rVV10"}, "bulk_crystal": {"cell": {"a": 12.149, "b": 3.981, "c": 12.393, "beta": 126.29}, "sites": [["Pd", "4i", 0.3336, 0, 0.6688], ["Cr", "2a", 0, 0, 0], ["Te", "4i", 0.0965, 0, 0.4241], ["Te", "4i", 0.2445, 0, 0.2435], ["Te", "4i", 0.4212, 0, 0.09]], "relaxed_in": "r²SCAN+rVV10", "starting_structure": "a calculated one from the Alexandria database"}}, "values": {"exfoliation_energy_meV_per_Å2": 24.9, "exfoliation_energy_meV_per_atom": 111, "exfoliation_energy_from_a_better_stacking_meV_per_Å2": 31.1, "layer_band_gap_eV": 0.0, "layer_states_at_fermi_level_per_eV_per_atom": 0.19, "layer_work_function_eV": 5.06, "layer_magnetic_order": "ferromagnetic", "layer_net_moment_μB_per_formula_unit": 2.78, "layer_thickness_between_outermost_nuclei_Å": 3.2, "layer_strain_when_freed_percent": {"least": -3.2, "greatest": -2.3}, "layer_spacing_in_the_crystal_Å": 6.03, "shortest_contact_between_layers_Å": 3.62}, "ground_state": {"method": "r²SCAN+rVV10", "program": "dft", "energy_above_hull_meV_per_atom": 48, "magnetic_order": "ferromagnetic", "kind_of_order_is_decided_in_this_method": false}, "notes_on_the_results": {"notes": ["By an estimate from runs of rigid layers, the crystal would gain 6.2 meV/Å² by sliding its layers to another stacking.", "The remaining notes are on the crystal's structure and ground state.", "The magnetic order is undecided, since an opposed order that is relaxed from the starting structure is too close to parallel spins to rank.", "A state with opposed spins, in a cell of another shape, lies about as low, and the real crystal may be in it.", "Spin–orbit coupling takes the ground state's density of states at the Fermi level from 0.32 to 0.26 per eV per atom."]}, "run_times": {"this_property": ["r²SCAN+rVV10 single point, 47 runs (9 atoms, spin-polarised): from 25 s (84 k-points, cell with vacuum) to 3.0 min (924 k-points) on 16 vCPUs, summing to 62 min.", "r²SCAN+rVV10 relaxation in a fixed cell, 6 runs (9 atoms, 84 k-points, spin-polarised, cell with vacuum): from 26 s (4 steps) to 46 s (5 steps) on 16 vCPUs (AMD EPYC), summing to 4.0 min.", "r²SCAN+rVV10 single point with band energies (9 atoms, 90 k-points, bands at 96 k-points, spin-polarised, cell with vacuum): 55 s on 16 vCPUs (AMD EPYC).", "Together these used 18 vCPU-hours."]}}